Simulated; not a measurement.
{"formula": "Pb2NpTeO8", "space_group": "P2_1/c", "property": "magnetic ground state among collinear orders", "method": {"name": "r²SCAN", "program": "dft", "known_error": "On compounds of Ce, Yb and the actinides in our tests, it told rightly whether a magnet has a net moment or is an antiferromagnet in 29 of 41, and gave moments to 30 of 43 that have no magnetic order."}, "notes": ["The moments are spins alone, and a site's is that within a sphere whose radius is about 0.4 of its atom's shortest bond.", "A label such as O3 counts that element's sites, in the structure's order.", "The values with spin–orbit coupling rest on a further run, with no atom moved and the spins started along c. All the others leave it out. A small change in an actinide's spin doesn't show that the coupling matters little.", "A partly filled 5f shell has several states in r²SCAN, and a calculation can end in one that is up to 0.1 eV per atom above the lowest, with another gap and another ranking of the magnetic orders.", "The moments on neptunium are the spins alone, without the orbital moment, which opposes the spin and is usually as large or larger. The real moments on neptunium, and their order, may be quite different, or they may vanish.", "r²SCAN puts the filled 5f levels of neptunium too high and the empty ones too low, so the real gap may be much wider than r²SCAN's, as it was by 1.5 to 2 eV in our tests of three dioxides.", "With spin–orbit coupling a gap in r²SCAN is usually too narrow, so it needn't be nearer the real one than the gap without."], "caution": "Some of these results are doubtful; see the notes after them.", "structure": {"cell": {"a": 5.754, "b": 7.787, "c": 7.929, "beta": 90.53}, "sites": [["Pb", "4e", 0.4954, 0.1663, 0.687], ["Np", "2a", 0, 0, 0], ["Te", "2c", 0, 0, 0.5], ["O", "4e", 0.1102, 0.0274, 0.7322], ["O", "4e", 0.1297, 0.7312, 0.9959], ["O", "4e", 0.2922, 0.0653, 0.0639], ["O", "4e", 0.2982, 0.0822, 0.4335]], "relaxed_in": "r²SCAN", "starting_structure": "a guess, made by putting other elements into another crystal's structure, and relaxing or resizing it with learned potentials"}, "values": {"magnetic_order": "ferromagnetic", "kind_of_order_is_decided_in_this_method": false, "net_moment_μB_per_formula_unit": 1.0, "magnetisation_T": 0.066, "site_moments_μB": {"Np": 0.86, "O3": -0.04}, "with_spin_orbit": {"sizes_of_spin_moments_μB": {"Np": 0.78}, "net_spin_moment_μB_per_formula_unit": 0.93}, "without_it_on_the_same_k_points": {"sizes_of_spin_moments_μB": {"Np": 0.86}, "net_spin_moment_μB_per_formula_unit": 1.0}, "list_of_orders": [{"order": "spins opposed in half of the Np–Np pairs at 5.56 Å and none at 5.75 Å", "energy_meV_per_magnetic_atom": -0.2}, {"order": "spins opposed in all of the Np–Np pairs at 5.56 Å and none at 5.75 Å", "energy_meV_per_magnetic_atom": -0.2}, {"order": "spins opposed in half of the Np–Np pairs at 5.56 Å and all at 5.75 Å", "energy_meV_per_magnetic_atom": -0.1}, {"order": "spins opposed in none of the Np–Np pairs at 5.56 Å and all at 5.75 Å", "energy_meV_per_magnetic_atom": -0.1}, {"order": "parallel spins", "energy_meV_per_magnetic_atom": 0}]}, "ground_state": {"method": "r²SCAN", "program": "dft", "energy_above_hull_meV_per_atom": 0}, "notes_on_the_results": {"notes": ["By their coarse meshes of k-points, the list's energies can be several meV off.", "The lowest orders that were compared lie within 1 meV per magnetic atom of each other, so in this method the crystal would order only below about 10 K, if at all, unless other pairs of spins couple more strongly.", "The magnetic order is undecided, since the lowest states are too close to rank with confidence. One of them has opposed spins and no net moment, and the values are for another.", "This is the lowest state found from seven collinear starts. The list's distances and energies, per Np, are from rougher runs with fewer k-points, on the structure relaxed from parallel spins. The differences below zero are too small for those runs to tell, and the lowest had no final run. The gap depends on the order: in r²SCAN and on the same k-points, another state, with opposed spins and no net moment, has a gap that is 0.07 eV wider. The list leaves out further states, from −0.1 up."]}}